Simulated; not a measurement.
{"formula": "Ti3Rh2IrGa3", "space_group": "P-62m", "property": "orbital make-up of the electronic states", "method": {"name": "r²SCAN, with Löwdin's projections of the states", "program": "our DFT code", "known_error": "In our tests on 61 crystals, our DFT code and VASP agreed within 0.05 eV on a centre and 1 point on a share nine times in ten, but another choice of orbitals often changes a share by 10 to 60% of itself, and typically moves a centre by 0.1 eV, or by 0.3 for an early metal's d and 0.7 for a metal's p."}, "notes": ["Our DFT code projects the states on free atoms' orbitals, made orthogonal by Löwdin's method, and our own script averages over energy, so counts and shares are approximate.", "A shell's centre is the mean energy of the middle 80% of its filled states, over all its element's atoms, and its marks are the means around their 10% and 90% points. Its count includes its share of the bonds, so a formally empty shell has one too.", "Energies are from the Fermi level, and states are counted down to −12 eV, or −17 for Ti 3d, Ga 4s and Ga 4p. A shell may have gaps between its marks, so its centre is a mean and needn't be a level. Weight in a distant band can pull a mark far out, and the centre too.", "Densities of states are of both spins, and are converged to about 5%, except beside narrow peaks and in dips. Those at the Fermi level are averaged over about 0.1 eV, so beside a steep edge they take in its tail.", "The rest of the states lies in shells that aren't named, such as most elements' outer s, or in no orbital, as between the atoms. Most metals' empty p shells aren't projected on, so their neighbours' counts and shares take in part of that weight.", "These states are calculated without spin–orbit coupling, which would split Ir 5d.", "The remaining notes are on the crystal's structure and ground state.", "r²SCAN can give a metal moments that are too large, or that the real one lacks, and can choose the wrong order."], "caution": "The crystal's structure or ground state is in some doubt; see the notes after the results.", "values": {"filled_shells": {"Ti 3d": {"electrons_per_atom": 2.8, "centre_eV": -2.38, "lower_mark_eV": -5.3, "upper_mark_eV": -0.4}, "Rh 4d": {"electrons_per_atom": 8.3, "centre_eV": -3.13, "lower_mark_eV": -4.8, "upper_mark_eV": -1.5}, "Ir 5d": {"electrons_per_atom": 7.9, "centre_eV": -3.73, "lower_mark_eV": -5.3, "upper_mark_eV": -2.1}, "Ga 4s": {"electrons_per_atom": 1.1, "centre_eV": -7.51, "lower_mark_eV": -9.4, "upper_mark_eV": -3.1}, "Ga 4p": {"electrons_per_atom": 2.4, "centre_eV": -3.6, "lower_mark_eV": -7.0, "upper_mark_eV": -0.8}}, "states_at_the_fermi_level_per_eV_per_atom": 0.39, "mean_states_per_eV_per_atom_in_ranges_from_the_fermi_level": {"−1.5 to 0 eV": 0.5, "−0.3 to 0 eV": 0.48, "0 to 0.3 eV": 0.44, "0 to 1.5 eV": 0.75}, "shares_at_the_fermi_level_percent": {"Ti 3d": 54, "Rh 4d": 20, "Ga 4p": 16, "Ir 5d": 3, "Ga 4s": 1, "the rest": 6}, "states_at_the_fermi_level_per_eV_per_atom_of_its_element": {"Ti 3d": 0.62, "Rh 4d": 0.35, "Ir 5d": 0.12, "Ga 4s": 0.012, "Ga 4p": 0.18}}, "structure": {"cell": {"a": 7.313, "c": 2.901}, "sites": [["Ti", "3f", 0.2996, 0, 0], ["Rh", "2c", "1/3", "2/3", 0], ["Ir", "1b", 0, 0, 0.5], ["Ga", "3g", 0.6328, 0, 0.5]], "relaxed_in": "r²SCAN", "starting_structure": "a calculated one from the Alexandria database"}, "ground_state": {"method": "r²SCAN", "program": "our DFT code", "energy_above_hull_meV_per_atom": 109, "magnetic_order": "ferrimagnetic", "kind_of_order_is_decided_in_this_method": false}, "notes_on_the_results": {"notes": ["Within 1.5 eV of the Fermi level the density of states, per eV and atom and averaged over about 0.1 eV, is highest (1.35) at the upper end of that range. Within 1.5 eV of the Fermi level it is lowest (0.37) at +0.05 eV.", "The remaining notes are on the crystal's structure and ground state.", "The magnetic order is undecided, since the lowest states are too close to rank with confidence."]}, "run_times": {"this_property": ["Our DFT code, r²SCAN single point with density of states (9 atoms, 432 k-points, 2,783-point k-mesh for the density of states, spin-polarised): 3.2 min on 16 vCPUs (Intel Xeon)."]}}